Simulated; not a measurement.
{"formula": "TiNbAs2", "space_group": "P-3m1", "property": "Bader charges", "method": {"name": "r²SCAN, with Bader's analysis of the density", "program": "our DFT code", "known_error": "In our tests on over 100 crystals, our DFT code's and VASP's mean charges of an element differed by 0.01 e in the median, and by about 0.3 e at most, in perchlorates, where our DFT code's match a calculation with all the electrons."}, "notes": ["A Bader charge is not an oxidation state: in a salt it's usually smaller, and in an alloy it also counts how the atoms share the space.", "Our own script averages the atoms' charges, and gives any maximum of the density on a bond between two like atoms of a non-metal or metalloid to those atoms.", "Electrons between the atoms, as in an electride, count as an atom's unless the density has a maximum there.", "The remaining notes are on the crystal's structure and ground state.", "r²SCAN can give a metal moments that are too large, or that the real one lacks, and can choose the wrong order."], "caution": "The crystal's structure or ground state is in some doubt; see the notes after the results.", "values": {"mean_charges_e": {"Ti": 1.42, "Nb": 1.24, "As": -1.33}, "mean_basin_volumes_Å3": {"Ti": 10.5, "Nb": 14.7, "As": 22.9}}, "structure": {"cell": {"a": 3.546, "c": 6.526}, "sites": [["Ti", "1a", 0, 0, 0], ["Nb", "1b", 0, 0, 0.5], ["As", "2d", "1/3", "2/3", 0.2454]], "relaxed_in": "r²SCAN", "starting_structure": "a calculated one from the Alexandria database"}, "ground_state": {"method": "r²SCAN", "program": "our DFT code", "energy_above_hull_meV_per_atom": 83, "magnetic_order": "antiferromagnetic", "kind_of_order_is_decided_in_this_method": false}, "notes_on_the_results": {"notes": ["The remaining notes are on the crystal's structure and ground state.", "The magnetic order is undecided, since the lowest states are too close to rank with confidence."]}, "run_times": {"this_property": ["Our DFT code, r²SCAN single point with Bader charges (16 atoms, 900 k-points, spin-polarised): 4.0 min on 16 vCPUs (AMD EPYC)."]}}